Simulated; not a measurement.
{"conductor": "Os (hcp)", "space_group": "P6_3/mmc (194)", "shape": "a free-standing (0001) film", "atoms_in_the_bare_cut's_repeat": "Os7", "nominal_thickness_nm_at_r²SCAN's_lattice": 1.51, "series": ["The (0001) films of Os (hcp)"], "about": "The ballistic conductance counts the channels that are open along the current, with the atoms at rest. It's the most that this perfect periodic structure could pass, with ideal contacts, and isn't a resistivity: a real line conducts far less once it's longer than a mean free path, and roughness can scatter its surface's states most.", "method": "Plane-wave PAW DFT in VASP, in r²SCAN, PBEsol, RPBE and PBEsol+SOC, at 450 eV, with the datasets Os, about 15 Å of vacuum and no dipole correction. The structure is r²SCAN's, and in PBEsol and RPBE it's scaled evenly to that method's own bulk volume, without being relaxed again. PBEsol+SOC adds spin–orbit coupling to PBEsol's converged potential, without further self-consistency. The self-consistent run, which gives the work function, has a Gaussian smearing of 0.06 eV, and k-points that span 60 Å or more. In its fixed potential we took the bands and their slopes at 1230 k-points in r²SCAN, on a mesh that is 3 times as fine near the Fermi level. Our own script then continued each level linearly across its cell of that mesh, found the chemical potential at 300 K, and averaged the number of open channels over the electrons' energies. The bulk's values are calculated likewise, along the same direction. The nominal thickness is that of a layer that holds the conductor's atoms at the bulk's mean volume for an atom. The excess energy is at 0 K, over as much of the bulk crystal as its atoms make. 1 fΩ m² is 10⁻¹⁵ Ω m², and one quantum is 77.5 µS.", "structure_found_by": "It's a flat cut through the crystal. It keeps r²SCAN's bulk lattice along its plane, in the shortest repeat. PBEsol relaxed all its atoms, both as cut and from a shaken start with no symmetry. The shaken one ended no lower, to within 4 meV, so r²SCAN then relaxed the other. Longer repeats and other packings weren't searched, so it needn't be the lowest form, and a real film might reconstruct or break up. r²SCAN's relaxation has 0.1 eV of smearing, and k-points that span 40 Å or more. With those it also tried a start with parallel moments and one with mixed signs. No moment of 0.1 μB stayed that lowers the cell by 3 meV, so the final runs start with no spin.", "tests": "Our sums gave free electrons' exact conductance within 1% in one, two and three dimensions, but they can miscount at a node or a small gap, usually upwards, unless the mesh there is very fine. Several metals' bulk conductances are within about 1% of those that a second code, our DFT code, gave by another method, and CoSi's and CuAl2's within 3%. A finer mesh moved most tested bulks' by at most about 1%. In seven films, of Cu, Ru, Mo, NiAl, MoP, CoSi and NbAs, a cutoff of 600 eV, 5 Å more vacuum, denser k-points or a finer mesh for the bands moved r²SCAN's conductance by at most 1.1%, its excess energy by 0.4% and its work function by 0.03 eV (0.7%). ", "lab_check": "The conductance hasn't been checked against measurements. The work functions missed our check, on 24 clean faces of ten elements, in films of 1.5 nm or more, against Derry, Kern and Worth's recommended values (as arXiv:1902.07811 quotes them). On average r²SCAN's were 0.28 eV (5.9%) off, PBEsol's 0.20 eV (4.2%) and RPBE's 0.41 eV (8.7%), mostly too low, where our mark was 5%. Their changes between faces were 38 to 43% off, against a mark of 35%, though about 89% had the right sign.", "results": {"r²SCAN": {"ballistic_conductance_along": {"[11-20]": {"in_quanta_of_2e2_over_h_per_nm_of_width": 26.6, "per_area_of_the_cross_section_per_fOhm_m2": 1.36, "the_bulk's_per_fOhm_m2": 1.17, "over_the_bulk's": 1.16, "quanta_with_the_chemical_potential_shifted_by_eV": {"-0.2": 25.2, "-0.1": 25.3, "+0.1": 27.3, "+0.2": 27.0}, "conductivity_over_the_bulk's_if_all_states_had_one_lifetime": 1.02}, "[1-100]": {"in_quanta_of_2e2_over_h_per_nm_of_width": 26.4, "per_area_of_the_cross_section_per_fOhm_m2": 1.35, "the_bulk's_per_fOhm_m2": 1.12, "over_the_bulk's": 1.2, "quanta_with_the_chemical_potential_shifted_by_eV": {"-0.2": 25.3, "-0.1": 25.2, "+0.1": 26.7, "+0.2": 26.3}, "conductivity_over_the_bulk's_if_all_states_had_one_lifetime": 1.02}}, "density_of_states_at_the_chemical_potential_per_eV_and_atom_of_the_conductor": 0.894, "the_bulk's_density_of_states": 0.577, "work_function_eV": 5.38, "excess_energy_eV_per_atom": 0.37, "excess_energy_per_nominal_surface_J_m2": 3.19}, "PBEsol": {"lengths_scaled_by": 0.9967, "ballistic_conductance_along": {"[11-20]": {"in_quanta_of_2e2_over_h_per_nm_of_width": 26.7, "per_area_of_the_cross_section_per_fOhm_m2": 1.37, "the_bulk's_per_fOhm_m2": 1.19, "over_the_bulk's": 1.16, "quanta_with_the_chemical_potential_shifted_by_eV": {"-0.2": 25.6, "-0.1": 25.6, "+0.1": 27.8, "+0.2": 27.5}, "conductivity_over_the_bulk's_if_all_states_had_one_lifetime": 1.02}, "[1-100]": {"in_quanta_of_2e2_over_h_per_nm_of_width": 26.4, "per_area_of_the_cross_section_per_fOhm_m2": 1.36, "the_bulk's_per_fOhm_m2": 1.14, "over_the_bulk's": 1.2, "quanta_with_the_chemical_potential_shifted_by_eV": {"-0.2": 25.7, "-0.1": 25.5, "+0.1": 27.2, "+0.2": 26.7}, "conductivity_over_the_bulk's_if_all_states_had_one_lifetime": 1.02}}, "density_of_states_at_the_chemical_potential_per_eV_and_atom_of_the_conductor": 0.871, "the_bulk's_density_of_states": 0.59, "work_function_eV": 5.45, "excess_energy_eV_per_atom": 0.389, "excess_energy_per_nominal_surface_J_m2": 3.37}, "RPBE": {"lengths_scaled_by": 1.0085, "ballistic_conductance_along": {"[11-20]": {"in_quanta_of_2e2_over_h_per_nm_of_width": 26.6, "per_area_of_the_cross_section_per_fOhm_m2": 1.35, "the_bulk's_per_fOhm_m2": 1.17, "over_the_bulk's": 1.16, "quanta_with_the_chemical_potential_shifted_by_eV": {"-0.2": 25.3, "-0.1": 25.4, "+0.1": 27.3, "+0.2": 27.1}, "conductivity_over_the_bulk's_if_all_states_had_one_lifetime": 1.01}, "[1-100]": {"in_quanta_of_2e2_over_h_per_nm_of_width": 26.4, "per_area_of_the_cross_section_per_fOhm_m2": 1.34, "the_bulk's_per_fOhm_m2": 1.12, "over_the_bulk's": 1.2, "quanta_with_the_chemical_potential_shifted_by_eV": {"-0.2": 25.4, "-0.1": 25.3, "+0.1": 26.7, "+0.2": 26.4}, "conductivity_over_the_bulk's_if_all_states_had_one_lifetime": 1.01}}, "density_of_states_at_the_chemical_potential_per_eV_and_atom_of_the_conductor": 0.956, "the_bulk's_density_of_states": 0.629, "work_function_eV": 5.17, "excess_energy_eV_per_atom": 0.326, "excess_energy_per_nominal_surface_J_m2": 2.77}, "PBEsol+SOC": {"lengths_scaled_by": 0.9967, "ballistic_conductance_along": {"[11-20]": {"in_quanta_of_2e2_over_h_per_nm_of_width": 25.0, "per_area_of_the_cross_section_per_fOhm_m2": 1.29, "the_bulk's_per_fOhm_m2": 1.13, "over_the_bulk's": 1.14, "quanta_with_the_chemical_potential_shifted_by_eV": {"-0.2": 24.7, "-0.1": 24.7, "+0.1": 26.6, "+0.2": 26.1}, "conductivity_over_the_bulk's_if_all_states_had_one_lifetime": 1.01}, "[1-100]": {"in_quanta_of_2e2_over_h_per_nm_of_width": 24.8, "per_area_of_the_cross_section_per_fOhm_m2": 1.28, "the_bulk's_per_fOhm_m2": 1.09, "over_the_bulk's": 1.17, "quanta_with_the_chemical_potential_shifted_by_eV": {"-0.2": 24.9, "-0.1": 24.7, "+0.1": 26.1, "+0.2": 25.5}, "conductivity_over_the_bulk's_if_all_states_had_one_lifetime": 1.01}}, "density_of_states_at_the_chemical_potential_per_eV_and_atom_of_the_conductor": 0.735, "the_bulk's_density_of_states": 0.603}}, "agreement_on_the_conductance_per_area": {"[11-20]": {"range_across_methods_as_percent_of_their_mean": 6, "it_is": "above the bulk's in every method"}, "[1-100]": {"range_across_methods_as_percent_of_their_mean": 6, "it_is": "above the bulk's in every method"}}, "inside_the_film": {"about": "In r²SCAN. The shares of the conductance along [11-20] weigh each state by its projections on the atoms' spheres, which favour d orbitals.", "layers": 7, "spacings_of_the_top_layers_in_the_bulk_and_here_A": [[2.16, 2.082], [2.16, 2.156], [2.16, 2.173]], "percent_of_the_conductance_by_layer_from_the_top": [["Os", 18.7], ["Os", 11.4], ["Os", 12.8], ["Os", 14.2], ["Os", 12.8], ["Os", 11.4], ["Os", 18.7]]}, "structure_in_r²SCAN": {"repeat_A": [[2.7405, 0.0, 0.0], [1.3703, 2.3734, 0.0]], "currents'_directions": {"[11-20]": [1.0, 0.0, 0.0], "[1-100]": [0.0, -1.0, 0.0]}, "atoms_A": [["Os", 1.37, 0.791, 7.589], ["Os", 2.741, 1.582, 9.671], ["Os", 1.37, 0.791, 11.827], ["Os", 2.741, 1.582, 14.0], ["Os", 1.37, 0.791, 16.173], ["Os", 2.741, 1.582, 18.329], ["Os", 1.37, 0.791, 20.411]]}, "run_times": ["r²SCAN relaxation of a bulk crystal, in VASP, 2 runs (2 atoms): 18 to 80 s each on 16 vCPUs (AMD EPYC, Intel Xeon).", "r²SCAN bands of a bulk crystal, in VASP (2 atoms): 145 s on 16 vCPUs (AMD EPYC).", "PBEsol relaxation of a bulk crystal, in VASP, 2 runs (2 atoms): 9 to 31 s each on 16 vCPUs (AMD EPYC, Intel Xeon).", "PBEsol bands of a bulk crystal, in VASP (2 atoms): 44 s on 16 vCPUs (Intel Xeon).", "RPBE relaxation of a bulk crystal, in VASP, 2 runs (2 atoms): 13 to 30 s each on 16 vCPUs (AMD EPYC, Intel Xeon).", "RPBE bands of a bulk crystal, in VASP (2 atoms): 77 s on 16 vCPUs (AMD EPYC).", "PBEsol bands with spin–orbit coupling of a bulk crystal, in VASP (2 atoms): 180 s on 16 vCPUs (Intel Xeon).", "PBEsol relaxation of a film, in VASP, 2 runs (7 atoms): 67 to 191 s each on 16 vCPUs (AMD EPYC, Intel Xeon).", "r²SCAN relaxation of a film, in VASP (7 atoms): 193 s on 16 vCPUs (AMD EPYC).", "r²SCAN single point of a film, in VASP, 2 runs (7 atoms): 204 to 275 s each on 16 vCPUs (Intel Xeon).", "r²SCAN bands of a film, in VASP (7 atoms): 1,794 s on 16 vCPUs (AMD EPYC).", "r²SCAN single point of a bulk crystal, in VASP (2 atoms): 44 s on 16 vCPUs (Intel Xeon).", "PBEsol bands of a film, in VASP (7 atoms): 1,045 s on 16 vCPUs (Intel Xeon).", "PBEsol single point of a bulk crystal, in VASP (2 atoms): 14 s on 16 vCPUs (Intel Xeon).", "RPBE bands of a film, in VASP (7 atoms): 981 s on 16 vCPUs (Intel Xeon).", "RPBE single point of a bulk crystal, in VASP (2 atoms): 15 s on 16 vCPUs (AMD EPYC).", "PBEsol bands with spin–orbit coupling of a film, in VASP (7 atoms): 3,778 s on 16 vCPUs (AMD EPYC)."]}